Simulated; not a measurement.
{"material": "amorphous SiO₂/largely crystalline HfO₂ with an oxide layer of 75% Ag and 25% B", "family": "dipole layers between amorphous silica and largely crystalline hafnia", "design": {"dopant": "B", "codopant": "Ag", "share": 75}, "added_cations_1e14_per_cm2": {"Ag": 5.44, "B": 1.81}, "method": "Learned potentials made this structure. NEP89 quenched the two films, and PET-MAD relaxed them, and then, with every mass set to 25 u, melted the middle of the stack at 5000 K, held it at 3200 K for 4.5 ps, cooled it to 1400 K in 9 ps and then to 100 K, and relaxed it. r²SCAN at 500 eV (PAW, Γ point, dipole correction) then relaxed it for up to 12 steps, towards 0.12 eV/Å. Atoms tagged 0 stayed where the potentials put them, and those tagged 2 moved as one body. The undoped stacks' and crystalline oxides' values were calculated beforehand in the DFT code, with the same PAW files. A threshold shift is the vacuum step of a blank, which is the same stack with a layer of HfO₂, less this stack's.", "check_against_measurements": "This method missed its check: for six elements, differences between mean shifts were 0.32 V off, where 0.25 was allowed and predicting no change gives 0.44. That supports a large change's direction, and not its size. The other quantities are unchecked. No measured shift was compared for Ag. No measured shift was compared for B.", "limits": "There is no silicon channel, gate metal or fixed charge, and the layer was put at the interface by hand. The potentials have no explicit long-range electrostatics. PET-MAD's energies favour large dipoles more than r²SCAN's do, so it probably exaggerates differences between layers. The slab's free faces can set its gap. The melt's height is fixed by an assumed volume for each oxide, which the added thickness mostly repeats.", "note": "This is one small glass. Its step scatters from glass to glass by 0.6 to 1.2 V, depending on the layer, so only the mean of many is a prediction. A state's shares are as the DFT code divides it among the atoms, and another division would give other shares.", "zero_of_the_shifts": "The blank only adds HfO₂ to HfO₂, which should shift nothing, yet its vacuum step lies 0.26 ± 0.05 V from that of the stack with no layer, for an unknown cause. So the zero of these shifts is unsure by about that much, and those from the blank were mostly more negative than the measured ones.", "threshold_shift_of_all_cells_V": {"mean": -0.777, "standard_error": 0.094, "cells": 124, "mean_from_the_stack_with_no_layer": -0.51}, "r2SCAN": {"vacuum_step_hafnia_less_silica_eV": -0.866, "slab_gap_eV": 2.629, "highest_filled_state_shares": {"Si": 0.0, "O": 0.37, "Hf": 0.04, "Ag": 0.59, "B": 0.0}, "lowest_empty_state_shares": {"Si": 0.05, "O": 0.47, "Hf": 0.06, "Ag": 0.41, "B": 0.0}, "threshold_shift_V": -0.662, "largest_force_left_eV_per_angstrom": 0.385, "dopants": {"Ag": {"effective_coordination_number": 3.62, "oxygen_bond_angstrom": 2.395, "share_of_its_oxygens_on_Si": 0.45, "share_of_its_oxygens_on_Hf": 0.64}, "B": {"effective_coordination_number": 3.44, "oxygen_bond_angstrom": 1.413, "share_of_its_oxygens_on_Si": 0.57, "share_of_its_oxygens_on_Hf": 0.57}}, "Si_O_Si_bridges": 42, "oxygens_on_one_Si": 12, "O_O_bonds": 0}, "structure_from_the_learned_potentials": {"cell_angstrom": [10.5, 10.5, 29.0], "elements": "Si O O O O O O O O O Si O Si O O Si Si Si O O O O Si O O O O O Si O O Si O O O Si Si O O O O O O O O Si O Si O O Si Si Si O Si Si Si Si O O Si O O Si O O O Si O O Si O O O Hf Hf Hf O O Hf Hf O O O O Hf O O O Hf O O Hf O O O Hf O O Hf Hf Hf O Hf O O O O Hf O Hf O O O Hf Hf O O O O Hf O Hf O Hf O O O O Hf O O O O O O O Hf O O O O Hf Hf Ag Ag B O Ag O B Ag O Ag O O Ag O", "tags": "10111111100010110000100100100100111111000100100010111111100011001100011121121111111122221112121212122121122122222111212221212212122211211121122211111111111111", "positions_angstrom": [[5.899, 4.745, 12.021], [1.604, 3.578, 8.859], [8.798, 1.598, 10.007], [2.055, 3.777, 12.008], [7.367, 5.395, 11.649], [8.013, 9.644, 10.012], [6.924, 0.468, 12.02], [4.772, 5.411, 11.028], [5.364, 9.328, 10.758], [5.848, 6.997, 9.222], [1.526, 3.075, 7.326], [8.261, 9.441, 5.595], [6.03, 1.667, 12.737], [1.726, 1.472, 7.261], [9.677, 6.731, 12.037], [0.678, 7.049, 11.304], [8.939, 3.014, 6.241], [4.393, 4.19, 7.268], [9.164, 0.213, 7.718], [5.529, 4.785, 6.21], [0.638, 0.805, 14.941], [5.599, 0.946, 6.424], [9.341, 0.075, 6.101], [3.229, 10.372, 14.769], [7.541, 5.536, 7.78], [2.897, 3.779, 6.663], [0.294, 3.602, 17.294], [0.413, 10.182, 5.839], [8.28, 0.438, 9.039], [1.552, 7.578, 12.52], [4.138, 5.215, 8.501], [7.196, 8.347, 6.227], [1.079, 5.652, 10.524], [7.366, 8.151, 11.968], [0.574, 0.523, 9.963], [10.155, 1.524, 10.876], [1.301, 9.617, 9.687], [2.678, 2.364, 14.271], [1.435, 9.415, 8.079], [3.192, 10.084, 6.19], [8.231, 4.339, 5.538], [10.15, 0.929, 12.342], [5.116, 2.912, 7.964], [6.744, 0.899, 8.754], [8.466, 6.859, 9.876], [7.1, 5.345, 6.22], [7.702, 2.66, 7.265], [7.386, 6.855, 8.723], [2.768, 9.844, 10.365], [7.171, 6.848, 5.54], [1.271, 4.028, 10.494], [4.514, 6.249, 9.658], [2.24, 1.091, 15.193], [5.823, 3.091, 11.907], [4.113, 9.19, 9.751], [8.151, 6.808, 11.45], [6.904, 9.548, 11.199], [1.708, 10.411, 6.822], [7.702, 8.119, 7.757], [9.097, 1.572, 5.45], [2.343, 3.814, 13.636], [4.615, 6.515, 15.297], [4.488, 10.1, 8.42], [6.295, 1.896, 7.562], [0.535, 8.283, 10.237], [0.003, 3.115, 10.824], [5.653, 8.899, 6.245], [4.717, 10.113, 6.81], [10.487, 3.394, 6.752], [3.598, 7.6, 9.693], [1.175, 4.761, 16.413], [5.788, 5.297, 13.523], [4.751, 5.984, 23.55], [1.164, 4.298, 14.79], [10.264, 1.768, 16.485], [6.19, 9.487, 22.024], [7.007, 3.272, 15.713], [2.133, 1.348, 16.806], [4.662, 0.906, 13.18], [10.05, 4.032, 19.32], [8.696, 6.288, 16.678], [0.269, 6.078, 16.512], [1.042, 5.44, 19.733], [1.01, 2.582, 19.875], [2.31, 5.986, 23.499], [0.94, 2.486, 22.018], [10.002, 9.486, 23.55], [5.075, 0.737, 21.732], [6.242, 9.004, 17.25], [3.845, 8.156, 19.746], [4.55, 4.647, 19.116], [10.324, 7.736, 21.736], [4.769, 5.38, 17.206], [5.076, 7.735, 21.737], [3.358, 2.167, 19.101], [10.326, 4.237, 21.734], [9.274, 0.525, 19.813], [2.31, 2.486, 23.492], [6.558, 6.434, 17.165], [8.856, 4.234, 23.127], [6.193, 2.486, 22.028], [6.759, 4.219, 19.378], [10.002, 5.985, 23.55], [7.053, 8.026, 18.85], [4.035, 7.054, 18.22], [5.076, 4.234, 21.736], [2.351, 0.733, 21.536], [6.254, 3.735, 17.508], [0.941, 5.987, 22.024], [2.31, 9.489, 23.497], [3.604, 4.233, 23.124], [7.561, 2.488, 23.506], [7.604, 4.231, 21.543], [10.41, 0.723, 18.076], [2.752, 3.989, 19.399], [6.14, 7.993, 15.62], [7.603, 0.741, 21.543], [8.543, 4.93, 18.45], [7.602, 7.735, 21.542], [4.751, 9.485, 23.548], [3.604, 0.734, 23.122], [5.563, 9.135, 19.899], [6.19, 5.984, 22.026], [6.155, 2.499, 20.019], [3.605, 7.734, 23.126], [7.56, 9.489, 23.497], [3.025, 9.652, 18.87], [2.354, 4.237, 21.538], [8.005, 7.534, 15.248], [8.855, 7.735, 23.126], [10.004, 2.484, 23.547], [10.324, 0.735, 21.732], [8.867, 7.581, 18.154], [8.361, 4.611, 15.456], [4.751, 2.483, 23.55], [5.066, 4.203, 15.477], [0.59, 9.839, 19.964], [1.954, 0.774, 18.881], [7.561, 5.987, 23.499], [5.346, 9.397, 14.352], [6.434, 6.191, 19.929], [2.353, 7.735, 21.542], [0.94, 9.486, 22.022], [8.856, 0.735, 23.127], [9.593, 5.412, 13.83], [8.737, 0.784, 13.987], [4.733, 5.176, 14.475], [7.998, 9.755, 19.312], [5.554, 0.725, 18.842], [3.474, 4.926, 13.82], [4.461, 10.382, 14.089], [0.442, 7.714, 19.02], [8.345, 1.841, 16.283], [0.778, 9.632, 12.861], [6.798, 2.106, 14.077], [2.606, 4.71, 17.224], [3.053, 7.462, 14.002], [8.846, 2.498, 19.608]]}, "structure_after_r2SCAN": {"cell_angstrom": [10.5, 10.5, 29.0], "elements": "Si O O O O O O O O O Si O Si O O Si Si Si O O O O Si O O O O O Si O O Si O O O Si Si O O O O O O O O Si O Si O O Si Si Si O Si Si Si Si O O Si O O Si O O O Si O O Si O O O Hf Hf Hf O O Hf Hf O O O O Hf O O O Hf O O Hf O O O Hf O O Hf Hf Hf O Hf O O O O Hf O Hf O O O Hf Hf O O O O Hf O Hf O Hf O O O O Hf O O O O O O O Hf O O O O Hf Hf Ag Ag B O Ag O B Ag O Ag O O Ag O", "tags": "10111111100010110000100100100100111111000100100010111111100011001100011121121111111122221112121212122121122122222111212221212212122211211121122211111111111111", "positions_angstrom": [[6.095, 4.589, 11.779], [1.604, 3.578, 8.859], [8.848, 1.654, 9.913], [2.321, 3.721, 11.721], [7.532, 5.293, 11.44], [8.073, 9.602, 9.944], [7.085, 0.375, 11.9], [4.905, 5.363, 10.979], [5.417, 9.276, 10.696], [5.848, 6.997, 9.222], [1.526, 3.075, 7.326], [8.261, 9.441, 5.595], [6.141, 1.607, 12.441], [1.726, 1.472, 7.261], [9.737, 6.679, 12.024], [0.705, 7.069, 11.326], [8.939, 3.014, 6.241], [4.393, 4.19, 7.268], [9.164, 0.213, 7.718], [5.529, 4.785, 6.21], [0.924, 1.05, 14.473], [5.599, 0.946, 6.424], [9.341, 0.075, 6.101], [3.362, 10.359, 14.312], [7.541, 5.536, 7.78], [2.897, 3.779, 6.663], [0.622, 3.867, 16.828], [0.413, 10.182, 5.839], [8.28, 0.438, 9.039], [1.552, 7.658, 12.531], [4.138, 5.215, 8.501], [7.196, 8.347, 6.227], [1.107, 5.655, 10.544], [7.39, 8.047, 11.878], [0.59, 0.518, 10.094], [10.095, 1.522, 10.934], [1.311, 9.624, 9.701], [3.12, 2.437, 13.936], [1.435, 9.415, 8.079], [3.192, 10.084, 6.19], [8.231, 4.339, 5.538], [9.829, 0.989, 12.389], [5.116, 2.912, 7.964], [6.744, 0.899, 8.754], [8.535, 6.876, 9.806], [7.1, 5.345, 6.22], [7.702, 2.66, 7.265], [7.386, 6.855, 8.723], [2.789, 9.835, 10.356], [7.171, 6.848, 5.54], [1.317, 4.036, 10.446], [4.531, 6.235, 9.66], [2.526, 1.178, 14.778], [6.054, 2.977, 11.511], [4.127, 9.172, 9.747], [8.263, 6.755, 11.384], [6.961, 9.455, 11.124], [1.708, 10.411, 6.822], [7.702, 8.119, 7.757], [9.097, 1.572, 5.45], [2.659, 3.848, 13.325], [4.994, 6.607, 14.779], [4.488, 10.1, 8.42], [6.295, 1.896, 7.562], [0.558, 8.28, 10.228], [0.042, 3.141, 10.952], [5.653, 8.899, 6.245], [4.717, 10.113, 6.81], [10.487, 3.394, 6.752], [3.604, 7.574, 9.72], [1.49, 4.992, 15.936], [6.092, 4.896, 13.365], [5.079, 6.242, 23.0], [1.441, 4.267, 14.412], [10.523, 2.108, 15.9], [6.518, 9.745, 21.473], [7.18, 3.596, 15.073], [2.483, 1.443, 16.367], [4.711, 0.88, 12.644], [10.421, 4.36, 18.792], [9.073, 6.576, 16.02], [0.613, 6.319, 15.856], [1.364, 5.766, 19.241], [1.267, 2.814, 19.342], [2.637, 6.244, 22.948], [1.267, 2.744, 21.468], [10.33, 9.744, 23.0], [5.403, 0.995, 21.182], [6.618, 9.321, 16.709], [4.212, 8.422, 19.223], [4.857, 4.883, 18.633], [10.652, 7.994, 21.185], [5.166, 5.647, 16.82], [5.404, 7.993, 21.186], [3.64, 2.403, 18.602], [10.653, 4.495, 21.184], [9.553, 0.875, 19.274], [2.637, 2.744, 22.941], [6.939, 6.732, 16.584], [9.183, 4.492, 22.577], [6.52, 2.744, 21.478], [7.295, 4.383, 18.849], [10.33, 6.243, 22.999], [7.437, 8.277, 18.292], [4.438, 7.385, 17.656], [5.403, 4.492, 21.185], [2.679, 0.991, 20.986], [6.763, 4.082, 16.969], [1.268, 6.245, 21.474], [2.637, 9.747, 22.946], [3.931, 4.491, 22.574], [7.888, 2.746, 22.956], [7.931, 4.489, 20.993], [10.621, 1.099, 17.525], [3.082, 4.228, 18.855], [6.45, 8.22, 15.149], [7.931, 0.999, 20.993], [9.007, 5.292, 17.848], [7.93, 7.993, 20.992], [5.078, 9.743, 22.997], [3.931, 0.992, 22.571], [5.943, 9.376, 19.352], [6.517, 6.242, 21.475], [6.451, 2.745, 19.465], [3.932, 7.992, 22.575], [7.888, 9.747, 22.946], [3.34, 9.917, 18.449], [2.681, 4.495, 20.987], [8.353, 8.016, 14.718], [9.182, 7.993, 22.576], [10.331, 2.742, 22.997], [10.652, 0.993, 21.182], [9.219, 7.893, 17.484], [8.596, 4.924, 14.78], [5.078, 2.741, 23.0], [5.096, 4.289, 15.276], [0.859, 10.145, 19.4], [2.218, 1.016, 18.37], [7.888, 6.245, 22.948], [5.484, 9.446, 13.835], [6.831, 6.388, 19.334], [2.68, 7.993, 20.991], [1.268, 9.744, 21.472], [9.183, 0.993, 22.576], [9.702, 4.256, 12.889], [8.471, -0.046, 14.111], [4.92, 5.201, 14.2], [8.418, 9.972, 18.83], [5.808, 1.0, 18.239], [3.719, 5.035, 13.446], [4.549, 10.385, 13.583], [0.728, 8.024, 18.468], [8.653, 2.206, 15.588], [0.53, 9.649, 12.932], [6.745, 2.05, 13.841], [2.885, 5.019, 16.784], [3.24, 7.559, 13.796], [9.056, 2.919, 19.068]]}, "run_times": ["melt and quench of 2 cells with the learned potential PET-MAD, 64 runs (158 atoms): 3,214 to 6,331 s each on 4 vCPUs (AMD EPYC, Intel Xeon).", "r²SCAN relaxation, 126 runs (158 atoms): 135 to 856 s each on 16 vCPUs (AMD EPYC, Intel Xeon).", "HSE06 single point, 4 runs (158 atoms): 378 to 540 s each on 16 vCPUs (AMD EPYC)."]}